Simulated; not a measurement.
{"formula": "Cs6AuCl5", "space_group": "C2/m", "property": "Mössbauer parameters", "of": {"nucleus": "197Au"}, "method": {"name": "r²SCAN+rVV10", "program": "dft", "known_error": "Those of linear gold(I) were 11 to 38% too small, and those of square-planar gold(III) up to 1.9 mm/s off, most of all where the measured one is near zero."}, "notes": ["Spin–orbit coupling is left out, which can move the gradients at and beside Au. In our tests it moved some heavy elements' by next to nothing, and Bi's in Bi₂Se₃ by over half.", "The line was fitted to shifts from −1.47 to +2.45 mm/s, so one outside that range may be further off.", "The remaining notes are on the crystal's structure and ground state.", "In our tests on compounds of Rh, Ir, Pd, Pt or Au with oxygen or a halogen, the gap in r²SCAN+rVV10 was typically 30 to 50% narrower than HSE06's, which may itself be too wide.", "With spin–orbit coupling a gap in r²SCAN+rVV10 is usually too narrow, so it needn't be nearer the real one than the gap without."], "values": {"sites": {"Au": {"isomer_shift_mm_per_s": null, "quadrupole_splitting_mm_per_s": -0.02, "Vzz_1e21_V_per_m2": -0.193, "asymmetry": 0.1, "Vzz_axis": "at 30° to its shortest bond (to Cs)"}}}, "structure": {"cell": {"a": 8.523, "b": 14.762, "c": 8.52, "beta": 109.49}, "sites": [["Cs", "4i", 0.2559, 0, 0.7472], ["Cs", "8j", 0.2453, 0.33, 0.7464], ["Au", "2a", 0, 0, 0], ["Cl", "2d", 0, 0.5, 0.5], ["Cl", "4g", 0, 0.3327, 0], ["Cl", "4h", 0, 0.1643, 0.5]], "relaxed_in": "r²SCAN+rVV10", "starting_structure": "a calculated one from the Alexandria database"}, "ground_state": {"method": "r²SCAN+rVV10", "program": "dft", "energy_above_hull_meV_per_atom": 53, "magnetic_order": "none"}, "notes_on_the_results": {"notes": ["The parameters are for atoms at rest. Velocities are for the γ ray of 77.3 keV. The splitting has the sign of eQVzz, for the ground level's tabulated quadrupole moment Q of +547 mb (Stone, IAEA, INDC(NDS)-0833, 2021).", "At Au the isomer shift comes out as +9.04 mm/s.", "By Löwdin's projections in the DFT code, Au's d orbitals hold 9.82 electrons, and dxy + dx²−y² − (dxz + dyz)/2 − dz² is 0.00, with z along the axis of Vzz. These counts move charge from anions to cations, so they compare only between sites with like neighbours, and to about 0.03 electron. A positive imbalance makes Vzz more positive, but uneven p orbitals, which aren't counted, often outweigh it.", "The isomer shift is against a source in Pt, from the density at the nucleus by a straight line that is fitted to the measured shifts of 12 sites. It misses those by nearly a fifth of their range, so the shift isn't given as a value."]}, "run_times": {"this_property": ["r²SCAN+rVV10 single point with electric field gradients (12 atoms, 100 k-points): 77 s on 4 vCPUs (Intel Xeon).", "r²SCAN+rVV10 single point (12 atoms, 100 k-points): 25 s on 16 vCPUs (Intel Xeon).", "Together these used 12 vCPU-minutes."]}}